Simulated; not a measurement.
{"formula": "Ca3(BH4)3(BO3)", "space_group": "Cmc2_1", "property": "a calculation that gave no result", "of": {"calculation": "a switching path"}, "method": {"name": "a switching path, for the crystal as relaxed in r²SCAN", "program": "The DFT code for the ground state"}, "notes": ["The remaining notes are on the crystal's structure and ground state.", "The gap in r²SCAN is typically 20 to 30% too narrow, by our tests."], "structure": {"cell": {"a": 8.937, "b": 7.999, "c": 11.748}, "sites": [["Ca", "4a", 0, 0.0793, 0], ["Ca", "8b", 0.2318, 0.2217, 0.2684], ["H", "4a", 0, 0.3508, 0.7928], ["H", "4a", 0, 0.4105, 0.3339], ["H", "8b", 0.1088, 0.4879, 0.1932], ["H", "8b", 0.1245, 0.2405, 0.4523], ["H", "8b", 0.1623, 0.3356, 0.979], ["H", "8b", 0.1799, 0.1238, 0.5945], ["H", "8b", 0.2442, 0.3575, 0.5643], ["B", "4a", 0, -0.001, 0.7758], ["B", "4a", 0, 0.4931, 0.754], ["B", "8b", 0.2235, 0.2213, 0.5216], ["O", "4a", 0, 0.1233, 0.1932], ["O", "8b", 0.1329, 0.0485, 0.8241]], "relaxed_in": "r²SCAN", "starting_structure": "a calculated one from the Materials Project"}, "ground_state": {"method": "r²SCAN", "program": "dft", "energy_above_hull_meV_per_atom": 0, "magnetic_order": "none"}, "notes_on_the_results": {"notes": ["The polarisation would be the change from a reference, a non-polar structure halfway to the reversed crystal, and each near one that DFT was given couldn't be relaxed, or changed too far as it relaxed. The search went on to far references, which take a large shear, or a shift of over 1.2 Å for some atom or 0.56 Å as a root mean square. Their paths' values are printed only for comparison, since a real crystal may well not switch by so long a route. A far one, in space group P222_1, lies 40.4 meV per atom above the crystal. Its unrelaxed path's barrier is 40.4 meV per atom, and it carries 6.7 μC/cm²."]}, "run_times": {"this_calculation": ["r²SCAN relaxation, 5 runs (44 atoms): from 9 s (32 k-points, 2 steps) to 30 s (32 k-points, 11 steps) on 16 vCPUs, summing to 1.7 min.", "r²SCAN single point, 3 runs (44 atoms): from 16 s (108 k-points) to 20 s (100 k-points) on 16 vCPUs (AMD EPYC), summing to 54 s.", "r²SCAN single point with band energies (44 atoms, 24 k-points, bands at 56 k-points): 27 s on 16 vCPUs (AMD EPYC).", "r²SCAN single point with band energies (44 atoms, 24 k-points, bands at 4 k-points): 27 s on 4 vCPUs (AMD EPYC).", "r²SCAN single point with Berry-phase polarisation, 11 runs (44 atoms, 75 k-points): 41 to 66 s each on 16 vCPUs, summing to 9.7 min.", "Together these used 3.4 vCPU-hours."]}}